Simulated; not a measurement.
{"formula": "ScCo2", "space_group": "Fd-3m", "property": "relaxed structure and ground state", "method": {"name": "r²SCAN", "program": "dft", "in_general": "The crystal is relaxed with density functional theory in a plane-wave PAW code, using r²SCAN, a meta-GGA functional, with spin. DFT starts from a learned potential's guess (PET-MAD or PET-OMat) where that lies near the starting structure, and from the starting structure too where the guess goes far. A few collinear magnetic orders are tried wherever a moment survives, and the relaxation keeps the starting symmetry unless such an order lowers it. All this is at 0 K, for perfectly ordered crystals, without zero-point energy, spin–orbit coupling, a Hubbard U or long-range dispersion forces.", "caveats": ["In our tests r²SCAN made most magnetic metals' net moments too large, a few by over half. A weak moment can be several times too large, and even a large one may not be real.", "r²SCAN puts the magnetic metals Cr, Fe and Co too low in energy beside many of their compounds, so one that has been made can seem unstable, most of all where that element is among its competing phases. In our tests, the formation energies of CoSb, Co₂P, Zr₂Co, HfCo₂, FeGe, FeSi and Cr₃Si lay about 0.1 to 0.2 eV per atom above measured ones, but those of Pt's alloys with Cr or Fe (CrPt₃, FePt, FePt₃ and Fe₃Pt) lay about as far below."]}, "notes": ["r²SCAN puts the magnetic metals Cr, Fe and Co too low in energy beside many of their compounds, so one that has been made can seem unstable, most of all where that element is among its competing phases. In our tests, the formation energies of CoSb, Co₂P, Zr₂Co, HfCo₂, FeGe, FeSi and Cr₃Si lay about 0.1 to 0.2 eV per atom above measured ones, but those of Pt's alloys with Cr or Fe (CrPt₃, FePt, FePt₃ and Fe₃Pt) lay about as far below.", "In our tests r²SCAN made most magnetic metals' net moments too large, a few by over half. A weak moment can be several times too large, and even a large one may not be real."], "values": {"volume_Å3_per_atom": 13.67, "density_g_per_cm3": 6.59, "formation_energy_eV_per_atom": -0.275, "cohesive_energy_eV_per_atom": 4.77, "band_gap_eV": 0.0, "magnetic_order": "ferromagnetic", "net_spin_moment_μB_per_formula_unit": 2.1, "largest_atomic_spin_moment_μB": 1.53}, "structure": {"origin_choice": 2, "cell": {"a": 6.897}, "sites": [["Sc", "8a", 0.125, 0.125, 0.125], ["Co", "16d", 0.5, 0.5, 0.5]], "relaxed_in": "r²SCAN", "starting_structure": "a measured one from the Crystallography Open Database", "before_relaxation": {"space_group": "Fd-3m", "origin_choice": 2, "cell": {"a": 6.89}, "sites": [["Sc", "8a", 0.125, 0.125, 0.125], ["Co", "16d", 0.5, 0.5, 0.5]]}}, "measured": ["Measured at an unlisted temperature: a = 6.890 Å (Voprosy Teorii i Primeneniya Redkozem Metal., Akad. Nauk SSSR 1983, 153, 1964; COD 1524430). The relaxed volume is 0.3% larger."], "notes_on_the_results": {"notes": ["Relaxed ScCo₂: space group Fd-3m, 6 atoms in the primitive cell, 13.67 Å³ per atom, 6.59 g/cm³", "Neighbours: Sc has 12 Co at 2.86 Å and 4 Sc at 2.99 Å. Co has 6 Co at 2.44 Å and 6 Sc at 2.86 Å [icosahedron].", "Formation energy: −0.275 eV per atom, from hcp Sc (space group P6_3/mmc, ferromagnetic in r²SCAN, unlike the real metal; the moments lower it by about 40 meV per atom) and ferromagnetic fcc Co (space group Fm-3m, lower in r²SCAN than its usual form).", "Cohesive energy: 4.77 eV per atom, from free atoms. The elements' own are Sc 4.03, Co 4.73. The calculated values leave out spin–orbit coupling, which lowers the cohesive energy of this crystal by 0.07 eV per atom, to 4.70. That estimate has only the changes in the elements' own cohesive energies.", "Magnetism: ferromagnetic, with a net moment of 2.10 μB per formula unit (μ₀M = 0.596 T). The moments within atomic spheres, whose radii are about 0.4 of each atom's shortest bond and so grow with it, are Sc −0.43, Co 1.53 μB. The opposed moments on Sc are too small to count in the order's name, and over 0.5 μB they would make it ferrimagnetic.", "This is the lowest state found from seven collinear starts. On the structure relaxed from parallel spins, rougher runs with fewer k-points give the states these energies in meV per Co, by the share of Co–Co pairs that are opposed: parallel, 0; 1/4 at 2.44 Å and half at 4.22 Å, +91; 1/3 at 2.44 Å and 2/3 at 4.22 Å, +124; 2/3 at 2.44 Å and 2/3 at 4.22 Å (1.0 μB on Co), +181. With each relaxed and with the full k-points, the best other state lies 72 meV per Co higher. The list leaves out further states, from +218 up.", "Band gap (r²SCAN): none, so it is a metal. The density of states at the Fermi level, averaged over about 0.1 eV, is 0.99 per eV per atom. Its spin polarisation is 61%, in favour of the minority spin."]}, "run_times": {"this_calculation": ["r²SCAN single point, 2 runs (6 atoms, spin-polarised): 6 s (5×5×5 k-mesh) and 7 s (7×7×7 k-mesh, light settings) on 4 vCPUs.", "r²SCAN relaxation (6 atoms, 8×8×8 k-mesh, spin-polarised, 5 steps): 3 s on one H100 GPU.", "r²SCAN relaxation, 3 runs (spin-polarised): from 7 s (6 atoms, 8×8×8 k-mesh, 2 steps) to 21 s (12 atoms, 256 k-points, 7 steps) on 16 vCPUs, summing to 37 s.", "r²SCAN single point, 10 runs: from 4 s (6 atoms, 7×7×7 k-mesh, light settings) to 80 s (12 atoms, 578 k-points, spin-polarised) on 4 vCPUs, summing to 3.3 min.", "r²SCAN single point with band energies (6 atoms, 10×10×10 k-mesh, bands at 108 k-points, spin-polarised): 31 s on 4 vCPUs (AMD EPYC).", "Together these used 26 vCPU-minutes and 3 s of an H100."]}}